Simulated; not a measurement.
{"material": "amorphous Si₇₁Ba₁₉P₁₀ oxide", "nominal_atomic_percent": {"Ba": 6.64, "O": 65.03, "P": 3.5, "Si": 24.83}, "how_its_cells_were_made": "The learned potential PET-MAD-S 1.6 cooled 6 melts of about 101 atoms (starting temperature 3800 to 4500 K) at 83 to 99 K/ps, with its pressure corrected to DFT's, to 45% of their starting temperature, and then to 300 K in a few ps. VASP, in r²SCAN+rVV10 without spin, then relaxed each glass's atoms and volume at 0 K. Springs kept the hot anions from pairing. So fast a quench leaves more disorder than a real glass has, and the composition may really crystallise or unmix.", "cells": 6, "density": {"method": "The volume that VASP's r²SCAN+rVV10 gave after the learned potential's quench.", "known_error": "It was 4% from the measured density (root mean square) in 45 oxide glasses and dense films.", "g_per_cm3": 3.12}, "thermal_conductivity": {"method": "Calculated by the harmonic theory of Allen and Feldman, in r²SCAN+rVV10 without spin, by our plane-wave PAW DFT code. That relaxed each cell's atoms again at its volume, to 0.003 eV/Å, and found its force constants by perturbation theory, at 500 eV and Γ. They were interpolated to 4×4×4 wavevectors, with the long-ranged forces of the Born charges. A mode's diffusivity sums its couplings to the others by the heat flux, and we gave that sum's delta function a Gaussian's standard deviation of 1.4 meV, which is four spacings of the lower half of the modes. The modes have Bose–Einstein statistics, and the structure is frozen at every temperature. Anharmonicity, the long free paths of sound waves, any electrons' heat and a film's interfaces are left out.", "known_error": "It usually reads low, and it failed its check on films. For about 55 bulk oxide glasses at room temperature, it gave a median 0.8 of the measured value, and 0.65 to 1.1 for eight in ten. About a quarter of those were measured as diffusivities, which we multiplied by our own heat capacities. For 19 oxide and nitride films the median was 0.8 too, but that range was 0.5 to 1.6, and it predicted the changes between one laboratory's films no better than assuming none. In–Zn and In–Ga–Zn oxides read 0.45 to 0.75, and no oxide of Hf or Zr could be checked. Other temperatures are nearly unchecked, and the cold values can be much lower still, as Si₃N₄'s was at 100 K.", "numerical_tests": "In tests on three to fourteen oxide cells each, other k-points, a higher cutoff or HSE06 moved the value at 300 K by under 2%. Twice the atoms moved Al₂O₃'s by 2%, and SiO₂'s by −1 ± 8%. VASP's force constants, with our own sum, agreed within 3% in two cells.", "cautions": ["Some of these results are doubtful; see the notes after them."], "at_300_k_w_per_m_k": 0.673, "its_standard_error_over_the_cells": 0.02, "by_cell_at_300_k_w_per_m_k": {"1": 0.764, "2": 0.691, "3": 0.642, "4": 0.657, "5": 0.663, "6": 0.619}, "thermal_diffusivity_at_300_k_mm2_per_s": 0.38, "by_temperature_w_per_m_k": {"100 K": 0.353, "150 K": 0.474, "200 K": 0.56, "250 K": 0.624, "300 K": 0.673, "400 K": 0.742, "500 K": 0.786, "600 K": 0.815}, "notes_on_the_results": {"cautions": ["In cell 6, some interpolated modes away from Γ are imaginary, and are left out."]}}, "minimum_thermal_conductivity": {"method": "Cahill and Pohl's formula, for comparison, with the speeds of sound from Voigt's averages of VASP's r²SCAN+rVV10 elastic constants. For those a learned potential proposed how the ions follow a strain.", "known_error": "For about 75 oxides and nitrides, the value at 300 K was a median 1.0 times the measured one, and 0.7 to 1.6 for eight in ten. Such cells' Young's moduli average about a fifth under the measured ones, so the speeds are probably a tenth low.", "longitudinal_and_transverse_speeds_km_per_s": [4.71, 2.75], "at_300_k_w_per_m_k": 0.86, "at_high_temperature_w_per_m_k": 0.95}, "thermodynamics": {"method": "Our harmonic sums over the same r²SCAN+rVV10 modes of our DFT code, at constant volume.", "known_error": "They weren't checked against measurements. They leave out anharmonicity, expansion, the glass transition and the configurational entropy.", "heat_capacity_j_per_g_k": {"100 K": 0.236, "150 K": 0.343, "200 K": 0.432, "250 K": 0.506, "300 K": 0.568, "400 K": 0.662, "500 K": 0.726, "600 K": 0.77}, "vibrational_entropy_at_300_k_j_per_k_and_mole_of_atoms": 16.9, "zero_point_energy_mev_per_atom": 96.3}, "vibrations": {"method": "Our sums over the same harmonic r²SCAN+rVV10 modes and Allen–Feldman diffusivities of our DFT code, with the cells pooled. A participation ratio is 1 where all atoms share a mode's energy equally.", "known_error": "They weren't checked against measurements. In four cells of various glasses, VASP's wavenumbers agreed within about 5 cm⁻¹ (root mean square). So small a cell describes the lowest band poorly, and overstates a localised mode's participation ratio.", "columns": ["per cent of the modes", "their mean diffusivity in mm²/s", "per cent of the conductivity at 300 K", "their mean participation ratio at Γ", "per cent of the infrared intensity at Γ, by the Born charges of every cell"], "by_wavenumber_per_cm": {"0 to 100": [10.2, 0.563, 24.0, 0.2, 0.7], "100 to 200": [13.4, 0.478, 25.8, 0.42, 1.9], "200 to 300": [11.2, 0.392, 16.4, 0.43, 1.7], "300 to 400": [11.6, 0.351, 13.6, 0.44, 3.7], "400 to 500": [11.5, 0.295, 9.9, 0.44, 10.4], "500 to 600": [6.0, 0.18, 2.7, 0.34, 3.5], "600 to 700": [4.4, 0.253, 2.2, 0.33, 2.9], "700 to 800": [6.3, 0.251, 2.5, 0.28, 5.3], "800 to 900": [4.1, 0.118, 0.6, 0.17, 5.5], "900 to 1000": [4.8, 0.099, 0.4, 0.11, 19.0], "1000 to 1100": [8.3, 0.187, 1.1, 0.19, 28.3], "1100 to 1200": [5.9, 0.233, 0.7, 0.17, 12.5], "1200 to 1300": [2.2, 0.142, 0.1, 0.05, 4.6], "1300 to 1400": [0.1, 0.013, 0.0, 0.02, 0.1]}}, "dielectric_response": {"method": "Perturbation theory in r²SCAN+rVV10 by our DFT code, on a shifted 2×2×2 mesh, with the ions' part from the harmonic modes at Γ. One soft mode can dominate that part in a cell, so these are medians over every cell.", "known_error": "These weren't themselves checked against measurements. In 356 oxide cells both constants were a median 2% above those of a method in VASP, whose static constant erred by about 25% against measured oxides. That one was 1.6 to 1.8 times too high for five of nine films with much La or Zr, and only 0.4 to 0.6 of the four highest measured constants, those of Nb₂O₅, SrTa₂O₆, LaLuO₃ and a bismuth borate.", "electronic_dielectric_constant": 2.44, "static_dielectric_constant": 6.88, "mean_born_charges_e": {"Ba": 2.61, "O": -1.67, "P": 3.32, "Si": 3.22}}, "run_times": ["r²SCAN+rVV10 relaxation, perturbation theory with a field and Allen–Feldman sums in our DFT code, 6 runs (99 to 103 atoms): 436 to 533 s each on 16 vCPUs (AMD EPYC)."]}